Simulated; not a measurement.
{"step": "MoO2Br2* → MoOBr2* + O*", "covered_by": "B*, 18 in the cell, or 16.2 a nm²", "face": "Mo(321)", "about": "Part of a network of reactions for the thermal atomic layer deposition of Mo on itself. The slab was cut from the crystal at rev-vdW-DF2's lattice (a = 3.149 Å), and is 8.2 Å thick, with its lowest 45% of atoms held. It has narrow (110) terraces, between close-packed steps. In rev-vdW-DF2's tests of this slab with Cl, CO and an adatom, a finer k-mesh than the energies' moved an energy of adsorption by up to 0.02 eV (0.9%), a wider cell (where the site was the same) by 0.010 eV (0.5%), and more held layers by 0.007 eV (0.4%), where the percentages are of those energies' mean size.", "method": "Plane-wave PAW DFT in our DFT code. rev-vdW-DF2 made the structures and vibrations, from starts that learned potentials proposed, and r²SCAN+rVV10, optB88-vdW and RPBE are single points on those structures. optB88-vdW is close kin to rev-vdW-DF2, so their agreement shows little. RPBE has no dispersion, so it binds large fragments too weakly, to the slab and to each other. A star marks what is adsorbed. Energies are electronic, with no zero-point energy unless they say so. PET-MAD ran with D3 dispersion. The slab is Mo66, with its lowest 30 atoms held, in a cell of 1.11 nm² by 25 Å, with a dipole correction. Its k-mesh is 2×2 shifted for structures and 3×3 for energies, which are extrapolated from a Gaussian smearing of 0.2 eV. Each energy had a search for lower electronic states. rev-vdW-DF2's also tested for a magnet, and the other methods have spin only where it found one. In a bond or a structure the slab's atoms are marked (s) and the layer's (l), and z is from the slab's highest atom under the layer alone. Atoms count as bonded within 1.22 times the sum of their covalent radii plus 0.1 Å, and hollows of different stacking aren't told apart. Wavenumbers are with the slab held still, so by the reduced mass the stretch of a bond to one of its atoms is too low, by up to about half where that atom is much the lighter. The layer is held still too, so the stretch of a heavy atom's bond to one of its light atoms can be several times too low. The layer serves as the surface. Its atoms stay near their places in the lowest arrangement found in which all touch the slab, and none of the slab's moves by over about 1.8 Å. Each energy is taken against that layer alone. Whatever the equation names is added to the whole layer. Whether such a layer would form, or last at a process's temperature, isn't tested here. Each reactant and product is at its lowest found, in a cell of its own with the whole layer.", "the_layer_alone_in_rev-vdW-DF2": {"copies_by_their_bonds": {"B to 3 Mo": 10, "B to 4 Mo": 6, "B to 5 Mo": 2}, "contacts_of_bonding_length_between_copies": {"B–B": 26}, "it_rebuilds_the_face": "It moves atoms of the slab by up to about 1.2 Å."}, "search": "The learned potential PET-MAD began 18 scans and 40 guesses with the bonds half made, and refined the lowest. DFT tried 2 of its lowest paths, and a lower one may exist. Moves between sites are taken to be faster than the step.", "known_errors": ["Against 15 barriers of small molecules on Ru, Rh, Ir and NiAl, derived from measurements (three are those of functionals that match molecular beams, one of them RPBE), the mean absolute error was 0.41 eV (46% of the mean size) in rev-vdW-DF2, 0.50 (55%) in r²SCAN+rVV10, 0.35 (39%) in optB88-vdW and 0.16 (18%) in RPBE. On average rev-vdW-DF2 put the 7 from the gas 0.56 eV (77%) too low, the 5 splittings on the surface 0.29 eV (31%) too low and the 3 recombinations 0.28 eV (22%) too high. In rev-vdW-DF2, 29 differences between them of over 0.2 eV (0.87 on average) were 58% off, and 86% had the right sign. So rev-vdW-DF2 missed our pass mark (0.2 eV and 25%, with differences under 50% off and 85% right in sign). RPBE met it. Trends between faces are barely tested. No measured case had a halogen, a precursor or a large ligand, or was on Mo or a silicide.", "In all 26 whole reactions that were checked against tabulated enthalpies (of metal halides, carbonyls and RuO₄), all four methods put the way from the gaseous precursor to the film too far uphill, by a mean 1.6 to 1.9 eV a molecule (47% to 57% of the mean size). Their spread doesn't show this error, and how it's shared among the steps is unknown.", "That check is of clean faces. Among spectators only two values were checked, water's binding among O on Ru and CO's barrier to burning among O on Rh (with 0.44 of a layer, against the measured 0.5), and the mean absolute error was 0.18 eV (20% of the mean size) in rev-vdW-DF2, 0.33 (37%) in r²SCAN+rVV10, 0.18 (21%) in optB88-vdW and 0.27 (30%) in RPBE. These are too few for a pass.", "A lower arrangement may exist. A fragment that is no step's reactant has seldom had such a start.", "Of 161 random states and tops on covered faces, a search twice as long from another seed found one lower by over 0.1 eV for 29 (18%), by 1.12 eV at most, and only a higher one for 25. It found one for 1 of the 2 that had none.", "In 14 random cases with no spin in the narrower cells, VASP's r²SCAN+rVV10 gave the saddles' heights over their two ends within 0.008 eV of this program's on average (1.0% of their mean size), and 0.04 eV at worst."], "outcome": "The top is a saddle that was converged on DFT's forces, with a negative curvature along its mode. DFT relaxations from its two sides gave the structures before and after it. Those could stop at 0.05 eV/Å, so either may be a shelf and no true minimum.", "top_above_the_reactants_eV": {"covered": {"r²SCAN+rVV10": 0.87, "optB88-vdW": 0.98, "RPBE": 1.42}, "clean": {"rev-vdW-DF2": 0.21, "r²SCAN+rVV10": 0.19, "optB88-vdW": 0.22, "RPBE": 0.22}}, "top_above_the_free_molecule_eV": {"covered": {"r²SCAN+rVV10": -2.78, "optB88-vdW": -2.52, "RPBE": -0.5, "signs": "agree"}, "clean": {"rev-vdW-DF2": -6.25, "r²SCAN+rVV10": -6.97, "optB88-vdW": -6.16, "RPBE": -4.19}}, "rise_of_the_top_from_the_clean_face_eV": {"r²SCAN+rVV10": 4.18, "optB88-vdW": 3.63, "RPBE": 3.69, "signs": "agree"}, "rates": {"about": "By transition-state theory, at kT/h over the highest in free energy of the top and the two sides, with no tunnelling, diffusion or count of equivalent paths. Where two fragments meet, a constant is per site, and is to be multiplied by both coverages. The adsorbate's atoms vibrate harmonically on a rigid slab, with imaginary modes and those under 50 cm⁻¹ raised to that, which understates the entropy of what is loosely bound. They leave out the layer's own vibrations and the entropy of its arrangements. The products apart have no energy here, so no rise to them is counted.", "°C": [200, 300, 400], "forward": {"rev-vdW-DF2_zero_point_change_to_the_top_eV": -0.04, "rev-vdW-DF2_prefactor_over_the_top_at_300_°C_per_s": "2.0e+13", "log10_rate_constant_per_s": {"rev-vdW-DF2": [3.8, 5.5, 6.7], "r²SCAN+rVV10": [4.3, 5.9, 7.1], "optB88-vdW": [3.2, 5.0, 6.3], "RPBE": [-1.5, 1.1, 3.0], "range": [5.8, 4.8, 4.1], "range_without_RPBE": [1.1, 0.9, 0.8]}}, "from_the_gas": {"about": "Of an ideal gas that is trapped at every collision, and then either leaves or takes this step, on 15 sites a nm².", "collisions_per_site_and_s_at_10_Pa": [4800.0, 4300.0, 4000.0], "log10_chance_per_collision": {"rev-vdW-DF2": [0.0, 0.0, 0.0], "r²SCAN+rVV10": [0.0, 0.0, 0.0], "optB88-vdW": [0.0, 0.0, 0.0], "RPBE": [-0.7, -1.4, -1.9], "range": [0.7, 1.4, 1.9], "range_without_RPBE": [0.0, 0.0, 0.0]}}}, "in_rev-vdW-DF2": {"apart": {"MoO2Br2*": "Mo to 2 B and 2 Mo; Br to 1 Mo; O to 1 B; O to 1 Mo"}, "along_the_path": {"before": {"eV_against_the_top_on_the_structures_mesh": -0.37, "parting_Mo1–O4_Å": 2.15, "bonded": "Mo to 2 B and 4 Mo; Br to 2 Mo; O to 2 B; O to 1 B and 2 Mo"}, "top": {"eV_against_the_top_on_the_structures_mesh": 0.0, "parting_Mo1–O4_Å": 2.71, "bonded": "Mo to 1 B and 4 Mo; Br to 2 Mo; O to 2 B and 1 Mo; O to 1 B and 2 Mo"}, "after": {"eV_against_the_top_on_the_structures_mesh": -1.36, "parting_Mo1–O4_Å": 3.42, "bonded": "Mo to 3 B and 3 Mo; Br to 3 Mo; O to 2 B and 1 Mo; O to 1 B and 2 Mo"}}, "at_the_top": {"bonds_to_the_slab_Å": {"Mo1–B(l)": [2.29], "Mo1–Mo(s)": [2.54, 2.67, 2.7, 3.19], "Br3–Mo(s)": [2.69, 3.06], "O4–B(l)": [1.46, 1.5], "O4–Mo(s)": [2.43], "O5–B(l)": [1.42], "O5–Mo(s)": [2.2, 2.21]}, "own_bonds_Å": {"Mo1–Br2": 2.47, "Mo1–Br3": 2.73, "Mo1–O5": 2.22}, "bader_charge_e": -2.83, "bader_charges_e": {"Mo1": 0.87, "Br2": -0.44, "Br3": -0.43, "O4": -1.52, "O5": -1.3}, "work_function_eV": {"the_layer_alone": 5.0, "with_it": 5.48}, "wavenumbers_cm-1": "168i 20 46 54 69 92 142 146 179 261 331 386 475 657 664", "structure_Å": "Mo1 0.00 0.00 1.00; Br2 0.54 -1.28 3.05; Br3 -1.53 2.12 1.78; O4 -2.18 -1.60 0.89; O5 1.55 1.56 1.31; Mo(s) -0.63 -0.10 -1.46; Mo(s) 1.27 -1.91 -1.21; Mo(s) 0.22 2.38 -0.25; Mo(s) 2.25 0.35 -0.39; B(l) -0.97 -1.85 0.05; Mo(s) -1.74 4.20 -0.45; Mo(s) -3.65 -3.06 -0.37; B(l) -2.46 -0.74 -0.25; B(l) 2.36 2.46 0.58"}}, "notes": ["Past the top further bonds part, to give MoBr* + Br* + 2 O*, so the path doesn't end at the equation's products."], "doubts": ["Some of these results are doubtful; see the notes after them."], "notes_on_the_results": {"doubts": ["On PET-MAD 25 of 112 starts of MoO2Br2* broke up, so it may split as it lands. Its state is only the lowest that stayed whole.", "In rev-vdW-DF2 1 of 5 starts of MoO2Br2* on the clean face didn't stay as they were. The lowest of those became MoO2Br* + Br*, 0.12 eV below the given state, which may be short-lived.", "On PET-MAD 83 of 112 starts of MoO2Br2* on the clean face broke up, so it may split as it lands. Its state is only the lowest that stayed whole.", "The top moves an atom of the slab or the layer by 1.0 Å, so it doesn't simply lie on the face as that was cut."]}, "run_times": ["a search for a fragment's layers with the learned potential PET-MAD (92 atoms): 2,033 s on 16 vCPUs (AMD EPYC).", "anneals by molecular dynamics, and relaxations with a learned potential, and not DFT (84 atoms): 122 s on one shared H100.", "relaxations with a learned potential, and not DFT (84 atoms): 2 s on one shared H100.", "rev-vdW-DF2 relaxation of a slab in our DFT code, 5 runs (84 atoms): 94 to 237 s each on 16 vCPUs (AMD EPYC, Intel Xeon).", "rev-vdW-DF2 single point on a slab in our DFT code, with a search for lower electronic states, 4 runs (84 to 89 atoms): 40 to 525 s each on 16 vCPUs (AMD EPYC, Intel Xeon).", "a search for a fragment's poses with the learned potential PET-MAD (89 atoms): 1,724 s on 16 vCPUs (Intel Xeon).", "a search for a step's saddles with the learned potential PET-MAD (89 atoms): 1,378 s on 16 vCPUs (Intel Xeon).", "rev-vdW-DF2 search for a saddle and its ends in our DFT code, with the learned potential PET-MAD choosing the steps (89 atoms): 3,489 s on 16 vCPUs (AMD EPYC).", "r²SCAN+rVV10 single point on a slab in our DFT code, with a search for lower electronic states, 2 runs (84 to 89 atoms): 171 to 192 s each on 16 vCPUs (AMD EPYC).", "optB88-vdW single point on a slab in our DFT code, with a search for lower electronic states, 2 runs (84 to 89 atoms): 92 to 105 s each on 16 vCPUs (Intel Xeon).", "RPBE single point on a slab in our DFT code, with a search for lower electronic states, 2 runs (84 to 89 atoms): 61 to 87 s each on 16 vCPUs (Intel Xeon).", "rev-vdW-DF2 force constants of an adsorbate by finite differences in our DFT code (89 atoms): 766 s on 16 vCPUs (Intel Xeon)."]}